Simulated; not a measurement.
{"film": "amorphous In–Ga–Zn oxide (In:Ga:Zn = 10:1:1)", "defect": "none", "method": "Plane-wave PAW DFT in VASP 6.6.1, with the potentials In_d, Ga_d_GW, Zn, O and H, at 450 eV, in a periodic amorphous cell of about 72 metal atoms, made self-consistent at the one k-point (¼, ¼, ¼). Each run begins with a rough one in PBEsol, which in a charged cell gives a BRMIX warning, as it starts from neutral atoms. Every run is a single point at a structure that r²SCAN relaxed in our DFT code, in a cell that a learned potential had quenched. r²SCAN and LAK are meta-GGAs, and HSE06 is a screened hybrid. A quadrupole coupling, as NMR sees it, is C_Q = eQV_zz/h, where V_zz is the largest principal value in size of the electric field gradient at the nucleus, with the atoms at rest and no spin. η is that tensor's asymmetry, from 0 to 1, and near 1 the sign of C_Q means little. Q is 2.85783 for ²H, −25.58 for ¹⁷O, 772 for ¹¹⁵In, 107 for ⁷¹Ga and 122 for ⁶⁷Zn, in mb (Pyykkö, Mol. Phys. 116, 1328, 2018), the last good to 8%. The cores are frozen, so their polarisation is left out. Semicore r²SCAN frees the s and p shells under the metals' d shells, with their _sv_GW potentials at 520 eV. In, Ga and Zn count as bonded to O within 2.65, 2.35 and 2.5 Å, and to H within 2.45, 2.2 and 2.25, and H to O within 1.3.", "film's_making": "The film is modelled by 7 cubic, periodic and stoichiometric cells of 177 atoms, with no surface and no hydrogen of their own. A learned potential cooled each from a melt, at 30 K/ps from 1,900 to 700 K, at no pressure. Most compositions were cooled more slowly, but those like this one then tend to crystallise. 1 more of this film's cells was dropped for beginning to crystallise. r²SCAN relaxed the cells to zero pressure, though a cube keeps a shear stress of about 1 GPa, and aged them: it put a vacancy (neutral, and +2) or a proton at each O, or a hydride beside each metal atom, relaxed, undid that and relaxed again, and kept any form that was over 0.04 eV lower with no O–O or metal–metal bond. A wider search can still find lower ones. A sputtered or ALD film isn't made so, and its structure may differ.", "known_errors": "Against PySCF's r²SCAN with all electrons in 11 small molecules, the gradients at In, Ga and Zn were on average 10 to 12% too small with the usual potentials, and 2 to 4% with semicore ones, which free the next s and p shells. With either they were about 4% too small at O, and 3% too large at H. In four cells of amorphous InGaZnO₄, semicore potentials raised In's by 10%, Ga's by 9% and Zn's by 4%. No value here is corrected for that. In five defects' cells with the usual potentials, a cutoff of 600 eV or four k-points moved an element's in r²SCAN by under 1% on average. No larger cell was tried, and no second code has repeated a film.", "lab_check": "Against seven measured couplings of Zn, Ga and O in crystalline oxides and hydroxides, r²SCAN's median miss was 20%, which misses our bar of 15%, LAK's 20% and HSE06's 18%. r²SCAN's were 20 to 26% too small at three Ga, 43% at the one Zn, and up to 17% too large at three O. With semicore potentials, which we tried afterwards, its median miss was 18%. We found none at In or H, or in a film.", "series": "Quadrupole couplings: perfect cells of amorphous In–Ga–Zn oxide (In:Ga:Zn = 10:1:1)", "cell": {"name": "cell 5", "atoms": "In60 Ga6 Zn6 O105", "side_Å": 13.35, "film's_density_g/cm³": 6.57}, "¹¹⁵In": {"columns": "the atom (and its neighbours), its shortest and longest bonds in Å, C_Q in MHz in r²SCAN, LAK, HSE06 and semicore r²SCAN, and η in r²SCAN", "rows": ["0 (6 O) 2.10 2.41 228 226 239 248 0.31", "1 (5 O) 2.08 2.15 157 156 166 185 0.53", "2 (6 O) 2.08 2.58 -330 -327 -353 -362 0.74", "3 (6 O) 2.12 2.43 -199 -198 -212 -214 0.91", "4 (6 O) 2.06 2.61 252 250 263 272 0.15", "5 (5 O) 2.02 2.17 -250 -248 -265 -261 0.65", "6 (5 O) 2.05 2.28 159 157 167 176 0.36", "7 (5 O) 1.97 2.37 -374 -371 -398 -389 0.46", "8 (5 O) 2.03 2.26 240 237 253 270 0.83", "9 (6 O) 2.10 2.33 -101 -100 -105 -101 0.30", "10 (5 O) 2.12 2.25 -139 -138 -146 -143 0.61", "11 (5 O) 2.08 2.24 202 200 212 242 0.46", "12 (5 O) 2.10 2.32 71 71 76 68 0.31", "13 (6 O) 2.06 2.29 -194 -192 -205 -208 0.46", "14 (6 O) 2.07 2.56 -198 -197 -209 -209 0.43", "15 (6 O) 2.04 2.53 -314 -314 -331 -328 0.66", "16 (6 O) 2.11 2.52 195 193 204 208 0.81", "17 (6 O) 2.13 2.24 97 96 102 105 0.76", "18 (6 O) 2.09 2.34 -159 -158 -170 -174 0.32", "19 (6 O) 2.13 2.36 -135 -135 -143 -159 0.36", "20 (6 O) 2.11 2.26 -153 -151 -162 -168 0.82", "21 (6 O) 2.07 2.39 -131 -129 -139 -141 0.42", "22 (6 O) 2.11 2.25 153 151 161 159 0.33", "23 (5 O) 2.05 2.27 -169 -168 -178 -184 0.22", "24 (5 O) 2.03 2.22 200 197 211 217 0.60", "25 (6 O) 2.02 2.36 -312 -310 -330 -330 0.32", "26 (6 O) 2.06 2.29 181 179 190 200 0.67", "27 (5 O) 2.03 2.32 316 314 332 336 0.43", "28 (5 O) 2.05 2.22 139 136 145 139 0.40", "29 (6 O) 2.06 2.37 358 355 374 379 0.23", "30 (6 O) 2.10 2.50 -219 -217 -232 -236 0.83", "31 (5 O) 2.09 2.18 160 158 169 170 0.37", "32 (5 O) 2.07 2.56 237 234 249 263 0.37", "33 (5 O) 2.06 2.17 -222 -218 -236 250 0.99", "34 (6 O) 2.11 2.25 132 130 139 131 0.68", "35 (6 O) 2.14 2.25 74 73 77 82 0.72", "36 (6 O) 2.08 2.33 110 108 115 110 0.62", "37 (5 O) 2.08 2.19 230 227 241 260 0.56", "38 (5 O) 2.02 2.18 -157 -154 -168 -169 0.81", "39 (6 O) 2.12 2.23 110 109 115 121 0.35", "40 (5 O) 2.04 2.19 -159 -158 -170 -179 0.15", "41 (6 O) 2.09 2.31 -172 -170 -181 -179 0.34", "42 (5 O) 2.06 2.29 241 238 256 267 0.87", "43 (5 O) 2.08 2.25 302 297 319 341 0.27", "44 (5 O) 2.11 2.26 147 146 155 168 0.08", "45 (6 O) 2.08 2.26 -185 -184 -195 -193 0.45", "46 (6 O) 2.14 2.39 -114 -113 -121 -131 0.35", "47 (5 O) 2.08 2.20 258 253 272 286 0.79", "48 (5 O) 2.09 2.35 -249 -246 -262 -277 0.11", "49 (5 O) 2.07 2.28 267 263 280 290 0.02", "50 (5 O) 2.01 2.31 -326 -324 -342 -342 0.68", "51 (5 O) 2.07 2.27 198 195 211 224 0.73", "52 (5 O) 2.05 2.19 198 195 -209 -215 1.00", "53 (5 O) 2.07 2.22 171 169 180 195 0.74", "54 (5 O) 2.09 2.31 234 230 245 264 0.46", "55 (6 O) 2.09 2.31 208 206 222 239 0.86", "56 (5 O) 2.04 2.15 167 164 175 188 0.25", "57 (6 O) 2.07 2.38 136 133 142 146 0.84", "58 (5 O) 2.10 2.28 213 212 223 242 0.65", "59 (6 O) 2.14 2.33 -136 -136 -146 -149 0.50"], "mean_size_of_C_Q_MHz": {"all": {"r²SCAN": 197, "LAK": 195, "HSE06": 208, "semicore r²SCAN": 215}, "the 31 with 5 O": {"r²SCAN": 211, "LAK": 209, "HSE06": 223, "semicore r²SCAN": 232}, "the 29 with 6 O": {"r²SCAN": 182, "LAK": 181, "HSE06": 192, "semicore r²SCAN": 196}}}, "⁷¹Ga": {"columns": "the atom (and its neighbours), its shortest and longest bonds in Å, C_Q in MHz in r²SCAN, LAK, HSE06 and semicore r²SCAN, and η in r²SCAN", "rows": ["60 (4 O) 1.81 1.87 -8.8 -8.8 -9.1 -9.2 0.77", "61 (5 O) 1.81 2.07 -17.0 -17.2 -17.5 -18.8 0.84", "62 (4 O) 1.82 1.91 18.6 18.7 19.4 20.3 0.89", "63 (4 O) 1.84 1.89 -15.9 -15.9 -16.6 -16.4 0.13", "64 (4 O) 1.82 1.89 -18.3 -18.2 -19.1 -19.5 0.55", "65 (4 O) 1.82 1.90 19.1 19.1 19.7 21.1 0.30"], "mean_size_of_C_Q_MHz": {"all": {"r²SCAN": 16.3, "LAK": 16.3, "HSE06": 16.9, "semicore r²SCAN": 17.6}, "the 5 with 4 O": {"r²SCAN": 16.1, "LAK": 16.1, "HSE06": 16.8, "semicore r²SCAN": 17.3}}}, "⁶⁷Zn": {"columns": "the atom (and its neighbours), its shortest and longest bonds in Å, C_Q in MHz in r²SCAN, LAK, HSE06 and semicore r²SCAN, and η in r²SCAN", "rows": ["66 (5 O) 2.00 2.07 14.2 14.6 14.2 13.5 0.25", "67 (5 O) 1.90 2.23 -18.7 -19.0 -19.6 -18.2 0.85", "68 (5 O) 1.91 2.30 -26.4 -27.0 -27.4 -27.0 0.39", "69 (4 O) 1.92 2.03 19.1 19.5 19.4 20.2 0.24", "70 (4 O) 1.94 2.03 19.3 19.6 19.8 19.9 0.73", "71 (4 O) 1.95 2.12 -23.9 -24.3 -25.2 -25.7 0.43"], "mean_size_of_C_Q_MHz": {"all": {"r²SCAN": 20.3, "LAK": 20.7, "HSE06": 20.9, "semicore r²SCAN": 20.8}, "the 3 with 4 O": {"r²SCAN": 20.8, "LAK": 21.1, "HSE06": 21.4, "semicore r²SCAN": 21.9}, "the 3 with 5 O": {"r²SCAN": 19.8, "LAK": 20.2, "HSE06": 20.4, "semicore r²SCAN": 19.6}}}, "¹⁷O": {"columns": "the atom (and its neighbours), its shortest and longest bonds in Å, C_Q in MHz in r²SCAN, LAK, HSE06 and semicore r²SCAN, and η in r²SCAN", "rows": ["72 (In4) 2.09 2.53 2.82 2.64 2.97 2.80 0.78", "73 (In4) 2.13 2.35 -3.10 -2.90 -3.28 -3.09 0.95", "74 (In3) 2.09 2.24 3.17 2.93 3.40 3.17 0.61", "75 (In3Ga) 2.07 2.18 3.07 2.84 3.25 3.05 0.44", "76 (In4) 2.15 2.24 -1.17 -1.09 -1.26 -1.19 0.61", "77 (In3) 2.04 2.11 -3.65 -3.41 -3.86 -3.64 0.81", "78 (In2GaZn) 1.84 2.27 -3.60 -3.38 -3.78 -3.60 0.59", "79 (In3) 2.09 2.21 4.73 4.43 4.95 4.71 0.84", "80 (In3) 2.09 2.11 5.18 4.73 5.53 5.17 0.88", "81 (In3Zn) 2.08 2.22 -4.30 -4.14 -4.48 -4.29 0.89", "82 (In4) 2.11 2.27 3.06 2.88 3.21 3.06 0.93", "83 (In3) 2.09 2.21 3.21 2.87 3.49 3.21 0.57", "84 (In3) 2.06 2.11 4.00 3.65 4.26 4.00 0.36", "85 (In3Zn) 1.95 2.52 -2.89 -2.72 -2.96 -2.87 0.16", "86 (In3Zn) 2.01 2.34 2.63 2.51 2.65 2.61 0.49", "87 (InZn3) 1.92 2.30 -2.08 -2.13 -2.18 -2.07 0.52", "88 (In4) 2.12 2.23 -1.91 1.75 -2.06 -1.90 0.95", "89 (In4) 2.15 2.29 -2.62 -2.48 -2.77 -2.61 0.65", "90 (In2Ga) 1.89 2.19 4.97 4.47 5.27 4.95 0.38", "91 (In3) 2.07 2.10 5.57 5.12 5.88 5.54 0.14", "92 (In4) 2.13 2.24 -2.24 -2.10 -2.39 -2.22 0.75", "93 (In3Zn) 2.03 2.28 -3.07 -2.89 -3.19 -3.06 0.75", "94 (In3) 2.04 2.12 3.35 2.98 3.61 3.35 0.93", "95 (In3Ga) 1.86 2.61 2.57 2.44 2.68 2.57 0.59", "96 (In2Ga) 1.87 2.02 5.14 4.67 5.43 5.13 0.39", "97 (In2Ga) 1.84 2.12 5.33 4.90 5.63 5.33 0.36", "98 (In4) 2.12 2.24 1.76 1.59 1.88 1.73 0.39", "99 (In2Ga) 1.82 2.14 3.42 3.16 3.59 3.43 0.51", "100 (In3Zn) 1.94 2.38 -1.82 -1.70 -1.91 -1.83 0.73", "101 (In2Ga) 1.81 2.11 5.05 4.59 5.35 5.04 0.33", "102 (In3Zn) 2.03 2.23 2.62 2.51 2.78 2.60 0.96", "103 (In3) 2.05 2.12 4.29 3.95 4.56 4.27 0.65", "104 (In2Ga) 1.82 2.13 5.77 5.41 5.99 5.76 0.48", "105 (In4) 2.18 2.31 3.09 2.94 3.24 3.08 0.28", "106 (In2Zn) 1.99 2.08 4.76 4.37 5.03 4.74 0.43", "107 (In4) 2.14 2.31 2.75 2.68 2.82 2.74 0.89", "108 (In2Zn) 1.90 2.14 -5.97 -5.61 -6.31 -5.95 0.60", "109 (In4) 2.14 2.19 2.54 2.50 2.56 2.52 0.24", "110 (In4) 2.07 2.30 -2.66 -2.50 -2.77 -2.64 0.78", "111 (In3Zn) 2.02 2.33 2.19 2.01 2.40 2.21 0.82", "112 (In2Zn) 1.91 2.11 4.22 3.90 4.46 4.22 0.11", "113 (In4) 2.19 2.32 2.81 2.71 2.93 2.79 0.50", "114 (In3) 2.06 2.09 4.83 4.41 5.13 4.82 0.72", "115 (In3Ga) 1.94 2.29 4.88 4.49 5.17 4.89 0.23", "116 (InGaZn) 1.84 2.14 3.66 3.46 3.77 3.65 0.95", "117 (In3) 1.97 2.20 3.73 3.50 3.90 3.72 0.64", "118 (In4) 2.08 2.22 -1.75 -1.60 -1.87 -1.73 0.74", "119 (In4) 2.08 2.36 3.44 3.24 3.61 3.41 0.79", "120 (In4) 2.14 2.29 -0.97 -0.93 0.99 -0.98 0.95", "121 (In3) 2.05 2.11 4.64 4.25 4.92 4.63 0.08", "122 (In4) 2.06 2.58 -1.32 -1.27 -1.37 -1.32 0.34", "123 (In3) 2.07 2.15 5.02 4.59 5.35 5.00 0.16", "124 (In4) 2.12 2.24 -1.49 -1.40 -1.61 -1.48 0.51", "125 (In4) 2.14 2.50 4.09 3.70 4.41 4.10 0.56", "126 (In2Ga) 1.83 2.20 4.19 3.97 4.36 4.20 0.53", "127 (In4) 2.11 2.39 4.14 3.83 4.40 4.13 0.34", "128 (In4) 2.07 2.37 1.99 1.89 2.10 1.97 0.51", "129 (In3Zn) 2.00 2.21 -1.81 -1.67 -1.94 -1.81 0.77", "130 (In3Ga) 1.86 2.41 3.78 3.48 4.01 3.79 0.80", "131 (In3) 2.02 2.18 2.33 2.06 2.54 2.32 0.78", "132 (In3Ga) 1.85 2.31 -2.85 -2.73 -2.90 -2.84 0.20", "133 (In3Ga) 1.85 2.38 -3.80 -3.55 -3.94 -3.80 0.69", "134 (In4) 2.13 2.30 -2.29 -2.20 -2.38 -2.29 0.16", "135 (In2Ga) 1.81 2.11 4.11 3.79 4.33 4.12 0.82", "136 (In3Zn) 1.98 2.25 -2.63 -2.48 -2.77 -2.61 0.41", "137 (In3) 2.05 2.16 4.79 4.47 5.04 4.78 0.34", "138 (In2Ga) 1.93 2.13 -4.18 -3.97 -4.38 -4.17 0.22", "139 (In3) 2.07 2.19 5.12 4.69 5.45 5.12 0.67", "140 (In2GaZn) 1.91 2.16 3.62 3.42 3.80 3.61 0.42", "141 (In3) 2.08 2.24 6.01 5.59 6.32 6.00 0.75", "142 (In3) 2.06 2.15 5.39 4.99 5.67 5.39 0.22", "143 (In3Zn) 2.09 2.33 -4.46 -4.20 -4.72 -4.43 0.22", "144 (In3Zn) 2.17 2.25 3.78 3.51 4.00 3.78 0.23", "145 (In3Zn) 2.04 2.28 3.45 3.24 3.64 3.44 0.26", "146 (In4) 2.09 2.35 2.86 2.59 3.11 2.86 0.63", "147 (In4) 2.09 2.33 -2.28 -2.09 -2.40 -2.26 0.83", "148 (In4) 2.10 2.21 -2.22 2.09 -2.37 -2.21 0.95", "149 (In4) 2.06 2.25 1.50 1.33 1.62 1.48 0.92", "150 (In3) 2.02 2.19 4.85 4.45 5.17 4.85 0.40", "151 (In3) 2.02 2.11 5.03 4.60 5.31 5.04 0.09", "152 (In3Zn) 2.06 2.19 -2.55 -2.37 -2.75 -2.54 0.94", "153 (In4) 2.12 2.27 3.15 2.96 3.30 3.16 0.92", "154 (In4) 2.14 2.43 -2.12 -1.97 -2.22 -2.09 0.43", "155 (In3) 2.03 2.12 4.57 4.15 4.90 4.56 0.05", "156 (In4) 2.15 2.26 -1.37 -1.33 -1.40 -1.36 0.27", "157 (In2Zn2) 2.01 2.19 -3.29 -3.08 -3.44 -3.28 0.89", "158 (In3) 2.13 2.15 4.67 4.21 5.03 4.66 0.66", "159 (In5) 2.17 2.56 2.71 2.49 2.92 2.72 0.55", "160 (In3Ga) 1.86 2.36 2.41 2.26 2.54 2.41 0.89", "161 (In4) 2.09 2.25 -2.13 -2.03 -2.24 -2.11 0.64", "162 (In4) 2.12 2.31 2.42 2.22 2.55 2.38 0.55", "163 (In2Ga) 1.82 2.16 5.14 4.76 5.39 5.14 0.28", "164 (In3) 2.14 2.26 3.53 3.36 3.70 3.52 0.62", "165 (In4) 2.13 2.32 -0.81 -0.71 -0.93 -0.81 0.85", "166 (In3Ga) 1.89 2.51 -1.38 -1.27 -1.48 -1.39 0.53", "167 (In3Zn) 2.03 2.37 2.44 2.26 2.55 2.43 0.36", "168 (In3Ga) 1.90 2.29 -1.61 -1.51 -1.69 -1.62 0.78", "169 (In2Ga) 1.85 2.24 -2.93 -2.71 -3.11 -2.93 0.81", "170 (In3Zn) 2.02 2.25 2.13 1.93 2.20 2.11 0.90", "171 (In4) 2.11 2.27 1.54 1.46 1.58 1.53 0.54", "172 (In2GaZn) 1.87 2.18 3.13 2.96 3.30 3.14 0.34", "173 (In4) 2.08 2.39 -2.26 -2.12 -2.41 -2.23 0.96", "174 (In3) 2.08 2.13 4.31 4.08 4.51 4.29 0.61", "175 (In4) 2.18 2.26 2.95 2.85 3.04 2.94 0.33", "176 (In2Ga) 1.84 2.14 4.68 4.33 4.93 4.67 0.23"], "mean_size_of_C_Q_MHz": {"all": {"r²SCAN": 3.32, "LAK": 3.09, "HSE06": 3.5, "semicore r²SCAN": 3.31}, "the 40 with 3 metals": {"r²SCAN": 4.49, "LAK": 4.14, "HSE06": 4.75, "semicore r²SCAN": 4.48}, "the 64 with 4 metals": {"r²SCAN": 2.6, "LAK": 2.44, "HSE06": 2.74, "semicore r²SCAN": 2.59}}}, "run_times": ["r²SCAN ground state, with core levels and field gradients, in VASP (177 atoms): 831 s on 16 vCPUs (AMD EPYC).", "LAK ground state, with core levels and field gradients, in VASP (177 atoms): 804 s on 16 vCPUs (Intel Xeon).", "HSE06 ground state, with core levels and field gradients, in VASP (177 atoms): 2,973 s on 16 vCPUs (Intel Xeon).", "semicore r²SCAN ground state, with core levels and field gradients, in VASP (177 atoms): 3,218 s on 16 vCPUs (Intel Xeon)."]}